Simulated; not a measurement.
{"material": "C49-TiSi₂ on InAlP₂(110)", "family": "semiconductors under one contact", "design": {"semiconductor": "InAlP2", "face": "(110)", "contact": "C49-TiSi2"}, "name": "C49-TiSi₂ on InAlP₂(110)", "semiconductor": "InAlP2", "semiconductor_face": "(110)", "contact": "C49-TiSi2", "contact_structure": "C49", "contact_space_group": "Cmcm", "spin": "none, so any magnetic order is left out", "terminating_element": null, "segregated_element": null, "method": "Periodic cells of alternating semiconductor and contact, each with two interfaces and its own orientation of the contact, which takes the strain. The learned potential PET-MAD chose each cell's endings and arrangement. Our DFT code then relaxed all but the semiconductor's middle in r²SCAN (PAW, 480 eV). A barrier joins r²SCAN's Fermi level to the bulk's HSE06 band edges through the electrostatic potential in that middle, with spin–orbit coupling in the valence edge. It and the interface energy are means of the cell's two interfaces. The interface energy is against the bulk semiconductor and the strained contact, whose strain energy is the learned potential's, at the chemical potentials given, which are in the middle of any range that is left free, and against the pure element for any added atoms. That with no reservoir has each cell at the potentials that favour it least, of those that the two crystals allow with the difference between the two mixed elements held as given. A relaxation has settled once its forces are under 0.12 eV/Å and the next step promises under 0.03 eV, or once they are under 0.35 eV/Å and two steps have gained under 0.03 eV.", "check_against_measurements": {"summary": "The calculated electron barriers were compared with 84 published values, for cleanly laid metals and a few silicides on 16 semiconductors, and their difference between two semiconductors under one contact was 0.42 eV off (root mean square), or 0.38 eV without two partly finished cases. Diamond, SiC, GaN and ZnO were then set aside, as their barriers had been 0.6 to 1.2 eV off in separate checks of changing the contact, and on the other eleven it was 0.30 eV off, against 0.58 eV for predicting none, with barriers that were 0.16 eV too low on average, and nearly 0.4 eV on ZnS, ZnTe and CdTe. The difference between two contacts on one III–V crystal was worse than predicting none, and so was that between two nitrides or other such compounds on Si or Ge. On Ge, counting a later comparison, six of the seven contacts that were calculated under 0.35 eV measure 0.49 to 0.60. The ordered alloys, InAs, GaSb, AlSb, AlP, BP, BAs, BeTe, CdSe, the polar faces of CdS, compound contacts on any of these but Si and Ge, hole barriers, interface energies and the effect of changing the face are unchecked.", "properties": {"electron barrier": {"bar": "missed, with an error in a change of 0.42 eV, against a bar of 0.40 and 1.50 for predicting no change, once two partly finished cases are counted", "least_change_taken_as_resolved": "0.45 eV"}}, "failed": {"a barrier's change between two contacts on one III–V crystal": "an error in a change of 0.22 eV, against a bar of 0.40 and 0.17 for predicting no change", "a barrier's change between two nitrides or other such compounds on Si or Ge": "an error in a change of 0.36 eV, against a bar of 0.40 and 0.26 for predicting no change"}}, "notes": ["every interface is clean and at 0 K; the search lets the outer 3 to 4 Å of each crystal mix, which for a reactive metal can take up most or all of the contact, as that may be only 11 Å thick", "the search is short and can miss the lowest arrangement, and the barriers have no image lowering or band bending", "the k-mesh is shifted to leave out the zone's centre, so states at a band's very edge aren't sampled; a negative barrier means that the Fermi level lies in the band, and its size is rough", "VASP supplied the band edges' small steps from the k-mesh to the true extrema, and the spin–orbit shift", "the two mixed elements' chemical potentials differ as the energies of formation of InP and AlP do, or as nearly as the contact allows", "InAlP₂ is an ordered crystal, which stands for the alloy with equal parts"], "caution": "Some of these results are doubtful; see the notes after them.", "electron_barrier_eV": 0.89, "hole_barrier_eV": 1.34, "hse06_band_gap_eV": 2.23, "interface_energy_J_per_m2": 1.11, "interface_energy_with_no_reservoir_J_per_m2": 1.55, "values_are": "means over the cells", "cells_without_a_result": 0, "barrier_standard_error_eV": 0.1, "barrier_standard_error_is": "from the 0.14 eV by which such a contact's cells usually scatter", "chemical_potentials_against_the_elements_eV": {"In": -0.36, "Al": -1.1, "P": -0.36, "Ti": -0.83, "Si": -0.41}, "cells": [{"contact_face": "(001)", "contact_strains_percent": [2.5, -6.5], "area_angstrom2": 45.7, "formula": "Al12In12P27Si34Ti19", "electron_barrier_eV": 0.93, "hole_barrier_eV": 1.3, "interface_energy_J_per_m2": 0.93, "rough_electron_barriers_at_the_semiconductors_upper_and_lower_faces_from_the_field_in_its_middle_eV": [0.8, 1.06], "k_mesh": [4, 4, 1], "largest_force_eV_per_angstrom": 0.067, "relaxation_settled": true, "thickest_mixed_layer_angstrom": 0.0, "contact_atoms": 53, "contact_atoms_over_3.6_angstrom_from_the_semiconductors": 34, "structure_from_the_learned_potential": {"lattice_angstrom": [[4.012, 5.692, 0.0], [-4.012, 5.692, 0.0], [1.739, 2.854, 41.867]], "species": ["Ti", "Si", "Ti", "Si", "Si", "Si", "Ti", "Si", "Si", "Ti", "In", "In", "P", "P", "P", "P", "Al", "Al", "In", "In", "P", "P", "Al", "P", "Al", "P", "In", "In", "P", "P", "Al", "P", "Al", "P", "In", "In", "P", "P", "Al", "P", "Al", "P", "In", "In", "P", "P", "Al", "P", "Al", "P", "P", "P", "In", "In", "Al", "P", "Al", "P", "P", "P", "Ti", "P", "Si", "Si", "Ti", "Si", "Ti", "Si", "Si", "Si", "Ti", "Si", "Si", "Ti", "Ti", "Ti", "Si", "Si", "Si", "Si", "Ti", "Ti", "Si", "Si", "Si", "Si", "Ti", "Ti", "Si", "Si", "Si", "Si", "Ti", "Ti", "Si", "Si", "Si", "Si", "Ti", "Ti", "Si", "Si", "Si", "Si"], "cartesian_positions_angstrom": [[1.973, 4.484, -15.716], [1.448, 7.233, -15.696], [-0.082, 1.637, -15.637], [0.61, 10.262, -15.583], [-0.572, 4.343, -15.518], [-1.604, 7.436, -15.536], [-0.026, 8.444, -13.991], [0.625, 5.831, -13.802], [3.233, 5.578, -13.764], [-1.988, 5.562, -13.737], [2.3, 8.03, -12.444], [-2.238, 8.316, -12.262], [0.218, 10.138, -12.096], [-0.095, 4.487, -12.032], [2.055, 6.961, -10.091], [-2.056, 7.022, -10.028], [-0.021, 5.744, -10.01], [0.022, 11.328, -9.986], [2.035, 8.512, -8.063], [-2.026, 8.553, -8.012], [-0.006, 4.424, -8.027], [0.014, 10.047, -8.002], [-4.012, 5.692, -6.018], [-2.006, 6.986, -6.018], [0.0, 5.692, -6.018], [2.006, 6.986, -6.018], [2.006, 2.846, -4.012], [-2.006, 2.846, -4.012], [0.0, 10.09, -4.012], [0.0, 4.398, -4.012], [-4.012, 5.692, -2.006], [-2.006, 6.986, -2.006], [0.0, 5.692, -2.006], [2.006, 6.986, -2.006], [2.006, 2.846, 0.0], [-2.006, 2.846, 0.0], [0.0, 10.09, 0.0], [0.0, 4.398, 0.0], [-4.012, 5.692, 2.006], [-2.006, 6.986, 2.006], [0.0, 5.692, 2.006], [2.006, 6.986, 2.006], [2.006, 2.846, 4.012], [-2.006, 2.846, 4.012], [0.0, 10.09, 4.012], [0.0, 4.398, 4.012], [-4.012, 5.692, 6.018], [-2.006, 6.986, 6.018], [0.0, 5.692, 6.018], [2.006, 6.986, 6.018], [0.036, 10.016, 7.944], [-0.022, 4.395, 8.03], [-2.024, 8.576, 8.008], [2.036, 8.457, 8.102], [-0.088, 11.328, 9.854], [-2.012, 6.934, 9.973], [0.041, 5.633, 10.061], [2.005, 7.011, 10.176], [0.06, 10.352, 12.012], [-0.517, 4.359, 12.048], [-0.402, 1.716, 12.149], [-1.938, 7.45, 12.126], [2.849, 5.585, 13.659], [0.998, 3.074, 13.691], [-2.28, 5.534, 13.68], [0.342, 5.741, 13.711], [-0.341, 8.471, 13.712], [-1.862, 2.885, 13.814], [-1.79, 7.414, 15.458], [0.221, 10.29, 15.48], [-0.337, 1.668, 15.504], [-0.84, 4.371, 15.496], [1.141, 7.237, 15.57], [1.668, 4.509, 15.611], [-2.304, 5.61, 17.291], [-0.309, 8.465, 17.303], [1.094, 2.712, 17.312], [3.119, 5.612, 17.321], [0.19, 5.79, 17.331], [-1.798, 2.944, 17.311], [1.663, 4.528, 19.088], [-0.346, 1.685, 19.108], [-1.74, 7.386, 19.1], [0.274, 10.236, 19.094], [-0.853, 4.367, 19.101], [1.155, 7.221, 19.1], [-2.304, 5.611, 20.883], [-0.297, 8.458, 20.88], [1.099, 2.749, 20.886], [3.106, 5.594, 20.879], [0.207, 5.782, 20.888], [-1.794, 2.941, 20.898], [1.66, 4.528, 22.658], [-0.337, 1.683, 22.68], [-1.732, 7.391, 22.668], [0.263, 10.24, 22.664], [-0.85, 4.368, 22.69], [1.163, 7.212, 22.668], [-2.317, 5.614, 24.445], [-0.282, 8.468, 24.428], [1.13, 2.755, 24.46], [3.087, 5.563, 24.458], [0.218, 5.808, 24.484], [-1.809, 2.918, 24.513]]}, "structure_relaxed_in_r2scan": {"lattice_angstrom": [[4.012, 5.692, 0.0], [-4.012, 5.692, 0.0], [1.764, 2.809, 41.939]], "species": ["Ti", "Si", "Ti", "Si", "Si", "Si", "Ti", "Si", "Si", "Ti", "In", "In", "P", "P", "P", "P", "Al", "Al", "In", "In", "P", "P", "Al", "P", "Al", "P", "In", "In", "P", "P", "Al", "P", "Al", "P", "In", "In", "P", "P", "Al", "P", "Al", "P", "In", "In", "P", "P", "Al", "P", "Al", "P", "P", "P", "In", "In", "Al", "P", "Al", "P", "P", "P", "Ti", "P", "Si", "Si", "Ti", "Si", "Ti", "Si", "Si", "Si", "Ti", "Si", "Si", "Ti", "Ti", "Ti", "Si", "Si", "Si", "Si", "Ti", "Ti", "Si", "Si", "Si", "Si", "Ti", "Ti", "Si", "Si", "Si", "Si", "Ti", "Ti", "Si", "Si", "Si", "Si", "Ti", "Ti", "Si", "Si", "Si", "Si"], "cartesian_positions_angstrom": [[1.95, 4.549, -15.714], [1.409, 7.259, -15.68], [-0.113, 1.673, -15.664], [0.571, 10.302, -15.589], [-0.588, 4.382, -15.529], [-1.629, 7.499, -15.566], [-0.059, 8.46, -13.978], [0.554, 5.787, -13.81], [3.244, 5.632, -13.791], [-2.022, 5.641, -13.773], [2.325, 8.038, -12.502], [-2.162, 8.309, -12.163], [0.197, 10.141, -12.102], [-0.061, 4.416, -12.011], [2.031, 6.974, -10.119], [-2.04, 6.977, -9.974], [-0.01, 5.703, -10.007], [-0.007, 11.344, -9.983], [2.031, 8.501, -8.077], [-2.022, 8.549, -8.004], [-0.006, 4.406, -8.012], [0.013, 10.044, -8.001], [-4.012, 5.692, -6.018], [-2.006, 6.986, -6.018], [0.0, 5.692, -6.018], [2.006, 6.986, -6.018], [2.006, 2.846, -4.012], [-2.006, 2.846, -4.012], [0.0, 10.09, -4.012], [0.0, 4.398, -4.012], [-4.012, 5.692, -2.006], [-2.006, 6.986, -2.006], [0.0, 5.692, -2.006], [2.006, 6.986, -2.006], [2.006, 2.846, 0.0], [-2.006, 2.846, 0.0], [0.0, 10.09, 0.0], [0.0, 4.398, 0.0], [-4.012, 5.692, 2.006], [-2.006, 6.986, 2.006], [0.0, 5.692, 2.006], [2.006, 6.986, 2.006], [2.006, 2.846, 4.012], [-2.006, 2.846, 4.012], [0.0, 10.09, 4.012], [0.0, 4.398, 4.012], [-4.012, 5.692, 6.018], [-2.006, 6.986, 6.018], [0.0, 5.692, 6.018], [2.006, 6.986, 6.018], [0.035, 10.006, 7.93], [-0.022, 4.397, 8.015], [-2.027, 8.571, 8.008], [2.041, 8.458, 8.096], [-0.106, 11.314, 9.842], [-2.035, 6.921, 9.961], [0.036, 5.642, 10.044], [2.002, 7.0, 10.155], [0.079, 10.34, 11.999], [-0.512, 4.365, 12.025], [-0.408, 1.703, 12.137], [-1.949, 7.469, 12.102], [2.871, 5.583, 13.659], [1.004, 3.079, 13.696], [-2.26, 5.54, 13.679], [0.373, 5.76, 13.66], [-0.32, 8.498, 13.69], [-1.833, 2.881, 13.772], [-1.776, 7.439, 15.453], [0.225, 10.309, 15.465], [-0.322, 1.664, 15.519], [-0.836, 4.376, 15.478], [1.149, 7.237, 15.554], [1.677, 4.524, 15.611], [-2.313, 5.642, 17.301], [-0.311, 8.49, 17.309], [1.098, 2.716, 17.319], [3.117, 5.597, 17.328], [0.194, 5.789, 17.316], [-1.788, 2.938, 17.302], [1.666, 4.519, 19.112], [-0.338, 1.672, 19.123], [-1.735, 7.406, 19.11], [0.276, 10.252, 19.105], [-0.849, 4.37, 19.106], [1.159, 7.225, 19.11], [-2.305, 5.632, 20.909], [-0.302, 8.478, 20.912], [1.103, 2.736, 20.912], [3.111, 5.578, 20.909], [0.209, 5.776, 20.917], [-1.796, 2.929, 20.922], [1.663, 4.521, 22.702], [-0.337, 1.67, 22.713], [-1.73, 7.402, 22.709], [0.267, 10.25, 22.706], [-0.857, 4.372, 22.727], [1.158, 7.218, 22.72], [-2.319, 5.623, 24.495], [-0.295, 8.478, 24.484], [1.119, 2.73, 24.506], [3.091, 5.559, 24.51], [0.21, 5.792, 24.553], [-1.807, 2.924, 24.561]]}}, {"contact_face": "(001)", "contact_strains_percent": [3.0, -7.0], "area_angstrom2": 91.3, "formula": "Al24In28P53Si68Ti39", "electron_barrier_eV": 0.86, "hole_barrier_eV": 1.37, "interface_energy_J_per_m2": 1.29, "rough_electron_barriers_at_the_semiconductors_upper_and_lower_faces_from_the_field_in_its_middle_eV": [0.98, 0.74], "k_mesh": [4, 2, 1], "largest_force_eV_per_angstrom": 0.076, "relaxation_settled": true, "thickest_mixed_layer_angstrom": 1.5, "contact_atoms": 107, "contact_atoms_over_3.6_angstrom_from_the_semiconductors": 73, "structure_from_the_learned_potential": {"lattice_angstrom": [[4.012, 5.692, 0.0], [-12.035, 5.692, 0.0], [0.548, 0.723, 42.774]], "species": ["Ti", "Si", "Ti", "Ti", "Si", "Si", "Si", "Ti", "Si", "Si", "Si", "Si", "P", "Si", "Ti", "Ti", "Ti", "Si", "Si", "Ti", "Si", "Si", "Ti", "P", "P", "In", "In", "P", "P", "In", "In", "P", "Al", "P", "Al", "P", "Al", "Al", "P", "In", "In", "In", "In", "P", "P", "P", "P", "Al", "P", "Al", "P", "Al", "P", "Al", "P", "In", "In", "In", "In", "P", "P", "P", "P", "Al", "P", "Al", "P", "Al", "P", "Al", "P", "In", "In", "In", "In", "P", "P", "P", "P", "Al", "P", "Al", "P", "Al", "P", "Al", "P", "In", "In", "In", "In", "P", "P", "P", "P", "Al", "P", "Al", "P", "Al", "P", "Al", "P", "P", "P", "P", "P", "In", "In", "In", "In", "Al", "Al", "P", "Al", "P", "P", "Al", "P", "In", "In", "Ti", "In", "P", "P", "P", "Ti", "P", "In", "Si", "Si", "Ti", "Ti", "Si", "Si", "Ti", "Si", "Si", "Si", "Ti", "Si", "Si", "Ti", "Si", "Si", "Si", "Si", "Si", "Ti", "Si", "Ti", "Ti", "Ti", "Ti", "Ti", "Ti", "Si", "Si", "Si", "Si", "Si", "Si", "Si", "Si", "Ti", "Ti", "Ti", "Ti", "Si", "Si", "Si", "Si", "Si", "Si", "Si", "Si", "Ti", "Ti", "Ti", "Ti", "Si", "Si", "Si", "Si", "Si", "Si", "Si", "Si", "Ti", "Ti", "Ti", "Ti", "Si", "Si", "Si", "Si", "Si", "Si", "Si", "Si", "Ti", "Ti", "Ti", "Ti", "Si", "Si", "Si", "Si", "Si", "Si", "Si", "Si"], "cartesian_positions_angstrom": [[-1.893, 6.212, -16.171], [-10.201, 7.473, -16.104], [-4.862, 7.544, -16.099], [1.23, 4.75, -16.104], [0.449, 7.344, -16.048], [-7.15, 6.179, -16.01], [-4.172, 4.9, -16.025], [-7.836, 9.025, -16.013], [-2.681, 8.799, -16.014], [3.45, 5.967, -15.981], [-5.529, 10.162, -15.855], [-1.046, 3.694, -15.9], [-9.653, 8.912, -14.443], [-1.164, 8.047, -14.356], [-2.933, 3.554, -14.332], [0.147, 2.206, -14.319], [-8.875, 6.422, -14.244], [1.932, 6.625, -14.21], [-6.52, 7.523, -14.182], [-5.919, 4.843, -14.153], [-7.208, 11.027, -14.04], [-3.482, 6.308, -14.056], [-0.406, 5.632, -14.012], [-4.123, 4.818, -12.418], [-8.019, 4.83, -12.321], [-2.719, 8.239, -12.252], [-5.92, 8.685, -11.969], [-0.211, 4.176, -12.01], [-7.946, 10.238, -11.95], [-2.251, 2.505, -11.917], [-9.968, 8.691, -11.847], [-1.998, 7.033, -10.105], [-3.986, 5.724, -10.129], [-5.948, 7.044, -10.025], [-7.938, 5.749, -10.104], [-9.959, 7.019, -9.969], [-0.094, 5.551, -10.038], [-7.968, 11.45, -9.952], [1.932, 6.819, -9.885], [-2.007, 8.538, -8.042], [-2.07, 2.836, -7.996], [-5.969, 8.557, -7.997], [-10.013, 8.582, -7.97], [-4.024, 4.423, -8.098], [-7.993, 4.437, -8.081], [-7.985, 10.094, -8.005], [-0.05, 4.353, -7.996], [-8.024, 5.692, -6.018], [-6.018, 6.986, -6.018], [-4.012, 5.692, -6.018], [-2.006, 6.986, -6.018], [-12.035, 5.692, -6.018], [-10.03, 6.986, -6.018], [0.0, 5.692, -6.018], [-2.006, 1.294, -6.018], [-6.018, 8.538, -4.012], [-6.018, 2.846, -4.012], [2.006, 2.846, -4.012], [-2.006, 2.846, -4.012], [-8.024, 4.398, -4.012], [-4.012, 4.398, -4.012], [-8.024, 10.09, -4.012], [0.0, 4.398, -4.012], [-8.024, 5.692, -2.006], [-6.018, 6.986, -2.006], [-4.012, 5.692, -2.006], [-2.006, 6.986, -2.006], [-12.035, 5.692, -2.006], [-10.03, 6.986, -2.006], [0.0, 5.692, -2.006], [-2.006, 1.294, -2.006], [-6.018, 8.538, 0.0], [-6.018, 2.846, 0.0], [2.006, 2.846, 0.0], [-2.006, 2.846, 0.0], [-8.024, 4.398, 0.0], [-4.012, 4.398, 0.0], [-8.024, 10.09, 0.0], [0.0, 4.398, 0.0], [-8.024, 5.692, 2.006], [-6.018, 6.986, 2.006], [-4.012, 5.692, 2.006], [-2.006, 6.986, 2.006], [-12.035, 5.692, 2.006], [-10.03, 6.986, 2.006], [0.0, 5.692, 2.006], [-2.006, 1.294, 2.006], [-6.018, 8.538, 4.012], [-6.018, 2.846, 4.012], [2.006, 2.846, 4.012], [-2.006, 2.846, 4.012], [-8.024, 4.398, 4.012], [-4.012, 4.398, 4.012], [-8.024, 10.09, 4.012], [0.0, 4.398, 4.012], [-8.024, 5.692, 6.018], [-6.018, 6.986, 6.018], [-4.012, 5.692, 6.018], [-2.006, 6.986, 6.018], [-12.035, 5.692, 6.018], [-10.03, 6.986, 6.018], [0.0, 5.692, 6.018], [-2.006, 1.294, 6.018], [-7.968, 4.372, 7.994], [-8.055, 10.145, 8.051], [-0.076, 4.333, 8.05], [-3.959, 4.465, 8.071], [-6.04, 8.612, 7.947], [-1.928, 8.553, 8.019], [-10.028, 8.55, 8.01], [-2.06, 2.776, 8.065], [-7.923, 5.808, 9.881], [-3.91, 5.971, 9.961], [-10.014, 6.88, 9.917], [-0.25, 5.585, 10.062], [-5.959, 7.14, 9.988], [1.841, 6.738, 10.064], [-7.981, 11.17, 10.278], [-1.947, 7.29, 10.226], [-6.248, 9.209, 11.595], [-9.309, 8.556, 11.69], [-6.015, 3.605, 11.917], [-3.279, 2.392, 11.951], [-3.923, 4.905, 12.07], [-0.424, 4.367, 12.258], [-7.438, 5.548, 12.34], [1.859, 5.47, 12.409], [0.044, 0.944, 12.58], [-3.12, 7.242, 13.429], [-0.157, 5.862, 13.957], [-5.938, 8.314, 14.05], [0.712, 2.872, 14.047], [-2.335, 4.236, 14.059], [-8.926, 9.764, 14.083], [-1.589, 1.684, 14.08], [-5.398, 5.554, 14.101], [-10.557, 5.871, 14.118], [-7.631, 4.263, 14.168], [-4.747, 3.021, 14.154], [-8.267, 7.034, 14.158], [-3.547, 5.653, 15.833], [-0.535, 4.209, 15.829], [1.722, 5.521, 15.844], [-0.007, 0.993, 15.875], [-3.068, 2.42, 15.873], [-9.603, 8.402, 15.893], [-6.558, 6.981, 15.929], [-9.037, 5.237, 15.931], [-7.284, 9.756, 15.958], [-6.066, 3.804, 15.97], [-1.295, 6.908, 15.977], [-4.326, 8.338, 16.036], [-5.316, 5.639, 17.725], [-8.345, 7.084, 17.719], [0.678, 2.82, 17.697], [-2.31, 4.231, 17.67], [-3.057, 6.988, 17.734], [-6.082, 8.443, 17.755], [-9.089, 9.886, 17.696], [-0.014, 5.594, 17.695], [-4.563, 3.062, 17.726], [-7.59, 4.505, 17.751], [-10.605, 5.929, 17.717], [-1.575, 1.648, 17.678], [-1.278, 6.926, 19.514], [-4.304, 8.355, 19.526], [-7.326, 9.796, 19.516], [1.72, 5.52, 19.521], [-3.562, 5.53, 19.522], [-6.588, 6.963, 19.53], [-9.598, 8.42, 19.514], [-0.563, 4.143, 19.506], [-6.044, 3.818, 19.531], [-9.073, 5.258, 19.529], [-0.042, 0.999, 19.513], [-3.023, 2.407, 19.515], [-5.327, 5.642, 21.317], [-8.346, 7.073, 21.32], [0.686, 2.81, 21.322], [-2.314, 4.222, 21.321], [-3.054, 7.018, 21.319], [-6.074, 8.459, 21.317], [-9.071, 9.876, 21.325], [-0.039, 5.602, 21.326], [-4.575, 3.062, 21.329], [-7.594, 4.492, 21.324], [-10.609, 5.919, 21.328], [-1.566, 1.643, 21.341], [-1.296, 6.942, 23.12], [-4.317, 8.36, 23.114], [-7.308, 9.781, 23.13], [1.735, 5.508, 23.131], [-3.577, 5.534, 23.116], [-6.582, 6.977, 23.108], [-9.593, 8.399, 23.124], [-0.572, 4.126, 23.126], [-6.065, 3.828, 23.132], [-9.069, 5.251, 23.129], [-0.007, 0.98, 23.156], [-3.041, 2.414, 23.147], [-5.354, 5.644, 24.906], [-8.327, 7.06, 24.903], [0.677, 2.838, 24.93], [-2.317, 4.248, 24.953], [-3.088, 7.022, 24.889], [-6.081, 8.405, 24.936], [-9.044, 9.824, 24.943], [-0.03, 5.603, 24.889], [-4.601, 3.104, 24.952], [-7.634, 4.497, 24.952], [-10.552, 5.88, 25.003], [-1.549, 1.657, 24.935]]}, "structure_relaxed_in_r2scan": {"lattice_angstrom": [[4.012, 5.692, 0.0], [-12.035, 5.692, 0.0], [0.53, 0.726, 42.838]], "species": ["Ti", "Si", "Ti", "Ti", "Si", "Si", "Si", "Ti", "Si", "Si", "Si", "Si", "P", "Si", "Ti", "Ti", "Ti", "Si", "Si", "Ti", "Si", "Si", "Ti", "P", "P", "In", "In", "P", "P", "In", "In", "P", "Al", "P", "Al", "P", "Al", "Al", "P", "In", "In", "In", "In", "P", "P", "P", "P", "Al", "P", "Al", "P", "Al", "P", "Al", "P", "In", "In", "In", "In", "P", "P", "P", "P", "Al", "P", "Al", "P", "Al", "P", "Al", "P", "In", "In", "In", "In", "P", "P", "P", "P", "Al", "P", "Al", "P", "Al", "P", "Al", "P", "In", "In", "In", "In", "P", "P", "P", "P", "Al", "P", "Al", "P", "Al", "P", "Al", "P", "P", "P", "P", "P", "In", "In", "In", "In", "Al", "Al", "P", "Al", "P", "P", "Al", "P", "In", "In", "Ti", "In", "P", "P", "P", "Ti", "P", "In", "Si", "Si", "Ti", "Ti", "Si", "Si", "Ti", "Si", "Si", "Si", "Ti", "Si", "Si", "Ti", "Si", "Si", "Si", "Si", "Si", "Ti", "Si", "Ti", "Ti", "Ti", "Ti", "Ti", "Ti", "Si", "Si", "Si", "Si", "Si", "Si", "Si", "Si", "Ti", "Ti", "Ti", "Ti", "Si", "Si", "Si", "Si", "Si", "Si", "Si", "Si", "Ti", "Ti", "Ti", "Ti", "Si", "Si", "Si", "Si", "Si", "Si", "Si", "Si", "Ti", "Ti", "Ti", "Ti", "Si", "Si", "Si", "Si", "Si", "Si", "Si", "Si", "Ti", "Ti", "Ti", "Ti", "Si", "Si", "Si", "Si", "Si", "Si", "Si", "Si"], "cartesian_positions_angstrom": [[-1.869, 6.193, -16.177], [-10.162, 7.482, -16.131], [-4.837, 7.521, -16.108], [1.262, 4.721, -16.108], [0.465, 7.34, -16.053], [-7.15, 6.203, -16.035], [-4.15, 4.893, -16.04], [-7.809, 9.014, -16.01], [-2.67, 8.798, -16.039], [3.48, 5.961, -15.995], [-5.492, 10.148, -15.824], [-1.04, 3.706, -15.884], [-9.603, 8.853, -14.416], [-1.159, 8.005, -14.376], [-2.955, 3.54, -14.327], [0.178, 2.171, -14.343], [-8.851, 6.369, -14.255], [1.965, 6.602, -14.231], [-6.468, 7.524, -14.179], [-5.967, 4.825, -14.172], [-7.185, 10.948, -14.071], [-3.528, 6.272, -14.056], [-0.417, 5.593, -13.991], [-4.17, 4.8, -12.415], [-8.066, 4.818, -12.295], [-2.693, 8.263, -12.27], [-5.938, 8.704, -11.945], [-0.236, 4.159, -11.961], [-7.947, 10.246, -11.922], [-2.275, 2.477, -11.932], [-9.976, 8.732, -11.822], [-2.014, 7.045, -10.116], [-3.998, 5.732, -10.134], [-5.963, 7.046, -10.028], [-7.96, 5.755, -10.099], [-9.977, 7.031, -9.978], [-0.102, 5.572, -10.03], [-7.974, 11.449, -9.94], [1.926, 6.821, -9.88], [-2.015, 8.542, -8.046], [-2.072, 2.841, -8.004], [-5.975, 8.556, -8.003], [-10.021, 8.581, -7.982], [-4.031, 4.427, -8.091], [-8.001, 4.44, -8.071], [-7.989, 10.093, -7.992], [-0.054, 4.361, -7.991], [-8.024, 5.692, -6.018], [-6.018, 6.986, -6.018], [-4.012, 5.692, -6.018], [-2.006, 6.986, -6.018], [-12.035, 5.692, -6.018], [-10.03, 6.986, -6.018], [0.0, 5.692, -6.018], [-2.006, 1.294, -6.018], [-6.018, 8.538, -4.012], [-6.018, 2.846, -4.012], [2.006, 2.846, -4.012], [-2.006, 2.846, -4.012], [-8.024, 4.398, -4.012], [-4.012, 4.398, -4.012], [-8.024, 10.09, -4.012], [0.0, 4.398, -4.012], [-8.024, 5.692, -2.006], [-6.018, 6.986, -2.006], [-4.012, 5.692, -2.006], [-2.006, 6.986, -2.006], [-12.035, 5.692, -2.006], [-10.03, 6.986, -2.006], [0.0, 5.692, -2.006], [-2.006, 1.294, -2.006], [-6.018, 8.538, 0.0], [-6.018, 2.846, 0.0], [2.006, 2.846, 0.0], [-2.006, 2.846, 0.0], [-8.024, 4.398, 0.0], [-4.012, 4.398, 0.0], [-8.024, 10.09, 0.0], [0.0, 4.398, 0.0], [-8.024, 5.692, 2.006], [-6.018, 6.986, 2.006], [-4.012, 5.692, 2.006], [-2.006, 6.986, 2.006], [-12.035, 5.692, 2.006], [-10.03, 6.986, 2.006], [0.0, 5.692, 2.006], [-2.006, 1.294, 2.006], [-6.018, 8.538, 4.012], [-6.018, 2.846, 4.012], [2.006, 2.846, 4.012], [-2.006, 2.846, 4.012], [-8.024, 4.398, 4.012], [-4.012, 4.398, 4.012], [-8.024, 10.09, 4.012], [0.0, 4.398, 4.012], [-8.024, 5.692, 6.018], [-6.018, 6.986, 6.018], [-4.012, 5.692, 6.018], [-2.006, 6.986, 6.018], [-12.035, 5.692, 6.018], [-10.03, 6.986, 6.018], [0.0, 5.692, 6.018], [-2.006, 1.294, 6.018], [-7.986, 4.384, 7.977], [-8.07, 10.146, 8.044], [-0.08, 4.341, 8.04], [-3.961, 4.474, 8.055], [-6.05, 8.622, 7.943], [-1.94, 8.578, 8.012], [-10.037, 8.554, 8.012], [-2.065, 2.787, 8.055], [-7.954, 5.805, 9.875], [-3.934, 5.985, 9.938], [-10.044, 6.888, 9.905], [-0.236, 5.626, 10.038], [-5.986, 7.129, 9.952], [1.85, 6.763, 10.028], [-7.984, 11.162, 10.279], [-1.96, 7.296, 10.21], [-6.399, 9.115, 11.587], [-9.37, 8.478, 11.747], [-6.006, 3.561, 11.909], [-3.299, 2.399, 11.917], [-3.924, 4.9, 12.034], [-0.439, 4.422, 12.26], [-7.478, 5.463, 12.301], [1.857, 5.483, 12.4], [0.053, 0.953, 12.581], [-3.14, 7.216, 13.445], [-0.13, 5.846, 14.0], [-5.909, 8.301, 14.05], [0.697, 2.883, 14.05], [-2.323, 4.23, 14.048], [-8.876, 9.797, 14.028], [-1.585, 1.683, 14.069], [-5.397, 5.522, 14.078], [-10.545, 5.798, 14.093], [-7.638, 4.249, 14.143], [-4.765, 2.975, 14.12], [-8.254, 7.004, 14.124], [-3.555, 5.656, 15.816], [-0.544, 4.219, 15.833], [1.735, 5.505, 15.865], [0.003, 1.007, 15.853], [-3.061, 2.438, 15.858], [-9.577, 8.43, 15.849], [-6.553, 6.982, 15.914], [-9.025, 5.244, 15.924], [-7.27, 9.736, 15.96], [-6.053, 3.812, 15.943], [-1.287, 6.896, 15.972], [-4.317, 8.323, 16.028], [-5.313, 5.657, 17.731], [-8.341, 7.1, 17.719], [0.69, 2.836, 17.704], [-2.31, 4.252, 17.699], [-3.044, 6.971, 17.737], [-6.056, 8.419, 17.756], [-9.062, 9.858, 17.702], [-0.004, 5.58, 17.71], [-4.563, 3.052, 17.717], [-7.585, 4.49, 17.736], [-10.598, 5.918, 17.702], [-1.568, 1.642, 17.668], [-1.267, 6.91, 19.538], [-4.287, 8.337, 19.541], [-7.308, 9.771, 19.534], [1.738, 5.499, 19.532], [-3.567, 5.549, 19.543], [-6.588, 6.975, 19.54], [-9.6, 8.429, 19.524], [-0.562, 4.152, 19.521], [-6.035, 3.824, 19.535], [-9.062, 5.264, 19.53], [-0.031, 1.005, 19.513], [-3.016, 2.406, 19.524], [-5.325, 5.664, 21.343], [-8.345, 7.096, 21.338], [0.688, 2.832, 21.335], [-2.309, 4.238, 21.348], [-3.032, 7.004, 21.343], [-6.049, 8.438, 21.333], [-9.055, 9.86, 21.341], [-0.014, 5.587, 21.341], [-4.569, 3.06, 21.348], [-7.586, 4.49, 21.34], [-10.606, 5.92, 21.339], [-1.559, 1.637, 21.358], [-1.278, 6.92, 23.147], [-4.3, 8.341, 23.14], [-7.298, 9.759, 23.143], [1.746, 5.495, 23.15], [-3.579, 5.545, 23.149], [-6.581, 6.991, 23.13], [-9.601, 8.414, 23.149], [-0.567, 4.15, 23.155], [-6.055, 3.833, 23.164], [-9.067, 5.26, 23.155], [0.003, 0.978, 23.192], [-3.031, 2.409, 23.181], [-5.35, 5.657, 24.95], [-8.327, 7.068, 24.913], [0.672, 2.842, 24.97], [-2.313, 4.266, 24.992], [-3.068, 7.001, 24.928], [-6.068, 8.392, 24.974], [-9.019, 9.813, 24.978], [-0.014, 5.582, 24.946], [-4.596, 3.089, 24.998], [-7.644, 4.492, 24.984], [-10.542, 5.869, 25.058], [-1.548, 1.637, 24.991]]}}], "notes_on_the_results": {"notes": ["in cell 1 the two interfaces together are rich in the semiconductor's anions, as the search could choose among a face's endings and add atoms; a real contact with fewer to draw on could have another barrier", "in 1 of its 2 cells the two crystals have mixed, so the interface isn't abrupt: the barrier there is that of the mixed layer found, and not of the contact's own crystal and face, and the interface energy includes the heat of that reaction, as far as this thin cell and short search let it go", "the search could add or remove atoms at the chemical potentials given, as if from a reservoir, and the interface energy includes what that gained; had the two crystals been their only source, with pure elements left over or the alloy's proportions shifted, the same cells would give 1.55 J/m², or less if those elements reacted in turn"]}, "run_times": ["structure search with the learned potential PET-MAD, 2 runs (104 to 212 atoms): 539 to 1,343 s each on 16 vCPUs (AMD EPYC).", "r²SCAN relaxation in our DFT code, 2 runs (104 to 212 atoms): 74 to 328 s each on 16 vCPUs (AMD EPYC).", "r²SCAN single point in our DFT code (104 atoms): 289 s on 16 vCPUs (AMD EPYC).", "r²SCAN single point in our DFT code (212 atoms): 188 s on 16 vCPUs (AMD EPYC)."]}